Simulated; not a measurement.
{"formula": "CoZr6Cl15", "space_group": "Im-3m", "property": "dielectric response", "method": {"name": "r²SCAN perturbation theory, at 0 K", "program": "dft", "known_error": "In our tests against measurements, in r²SCAN, electronic permittivities under 5, in transition metals' compounds, were typically 10% off (4 crystals), and static ones under 20 were 4% off (85, mostly measured at room temperature)."}, "notes": ["In our tests on crystals that have gaps under 1.5 eV and no Pb or Bi, the electronic permittivity was up to 40% off.", "The indices and the reflectance, at normal incidence, hold well below the gap and above the vibrations, and the polarisability is by Clausius and Mossotti's relation.", "Tensors have x along a and y in the plane of a and b, and a Born tensor is that of the atom at its site's listed position, with a row for each direction of the field. An element's sites are numbered in the structure's order.", "The listed frequencies are harmonic, at Γ and transverse, with each degenerate set given once. Stability away from Γ wasn't calculated.", "The remaining notes are on the crystal's structure and ground state.", "The gap of a halide in r²SCAN is typically 25 to 35% too narrow, by our tests."], "caution": "Some of these results are doubtful; see the notes after them.", "structure": {"cell": {"a": 10.266}, "sites": [["Co", "2a", 0, 0, 0], ["Zr", "12e", 0.2392, 0, 0], ["Cl", "6b", 0, 0.5, 0.5], ["Cl", "24h", 0, 0.2476, 0.2476]], "relaxed_in": "r²SCAN", "starting_structure": "a calculated one from the Materials Project"}, "values": {"static_permittivity": 9.81, "electronic_permittivity": 4.65, "ionic_permittivity": 5.16, "refractive_index": 2.16, "principal_refractive_indices": [2.156, 2.156, 2.156], "birefringence": 0.0, "reflectance_below_the_gap": 0.134, "electronic_polarisability_Å3_per_formula_unit": 70.9, "static_permittivity_tensor": [[9.81, 0, 0], [0, 9.81, 0], [0, 0, 9.81]], "electronic_permittivity_tensor": [[4.65, 0, 0], [0, 4.65, 0], [0, 0, 4.65]], "born_charges_e": [{"site": "Co", "mean": -4.17}, {"site": "Zr", "mean": 3.59, "tensor": [[4.83, 0, 0], [0, 2.98, 0], [0, 0, 2.98]]}, {"site": "Cl1", "mean": -2.01, "tensor": [[-4.83, 0, 0], [0, -0.6, 0], [0, 0, -0.6]]}, {"site": "Cl2", "mean": -0.95, "tensor": [[-0.35, 0, 0], [0, -1.24, -0.18], [0, -0.18, -1.24]]}], "infrared_active_frequencies_cm-1": [100, 115, 181, 184, 236, 292, 322], "permittivity_that_each_adds": [0.22, 0.54, 0.0, 3.51, 0.16, 0.46, 0.27], "other_optical_frequencies_cm-1": [58, 92, 96, 106, 129, 134, 142, 147, 190, 198, 222, 223, 239, 241, 272, 293, 312, 319], "highest_polar_longitudinal_frequency_cm-1": 345}, "ground_state": {"method": "r²SCAN", "program": "dft", "energy_above_hull_meV_per_atom": 0, "magnetic_order": "none"}, "notes_on_the_results": {"notes": ["The least direct gap is only 1.34 eV in r²SCAN, whose gaps are usually too narrow, so the electronic permittivity and the figures that grow with it may be too large. In our tests r²SCAN's ε∞ was 7% above measurement in GaAs, but 29% in Cu₂O, whose band edge has d states.", "Of the 5.16 that the ions add to the mean permittivity, 3.51 comes from the vibration at 184 cm⁻¹ (kinetic energy 84% Cl and 15% Zr), 0.54 from that at 115 cm⁻¹ (80% Cl and 16% Zr) and 0.46 from that at 292 cm⁻¹ (77% Cl and 22% Zr). The lowest vibration that adds 0.1 or more is at 100 cm⁻¹ (99% Cl), and adds 0.22. The polar vibrations' mean frequency, weighted by what each adds and taken over inverse squares, is 170 cm⁻¹.", "The lowest optical vibration's kinetic energy is 61% Cl and 39% Zr, and the highest one's 70% Co, 20% Cl and 10% Zr.", "The structure's symmetry forbids piezoelectricity."]}, "run_times": {"this_property": ["r²SCAN DFPT Γ-point phonons, permittivity and Born charges with their ground state (22 atoms, 4×4×4 k-mesh, further k-points of its own for the field's response): 95 s on 16 vCPUs (AMD EPYC)."]}}